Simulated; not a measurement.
{"formula": "CaCoH3", "space_group": "Pm-3m", "property": "band gap", "method": {"name": "HSE06, without phonons or spin–orbit coupling", "program": "dft", "known_error": "In our tests on 44 magnetic insulators of 3d metals, HSE06 missed the measured gap, mostly an edge of absorption, by 0.7 eV on average, and was usually too wide."}, "notes": ["Whether the gap is direct is judged in the zone of the magnetic cell, which is twice as large as the crystal's primitive cell and folds its bands.", "HSE06 can open a false gap in a magnetic chalcogenide, pnictide or intermetallic compound of V, Cr, Fe, Co or Ni that is really a metal, or make a real gap far too wide: in one of our tests three times the measured one.", "Excitations within a partly filled d shell can absorb light far below this gap.", "The remaining notes are on the crystal's structure and ground state.", "r²SCAN can choose the wrong magnetic order, or give one to a crystal that really has none.", "r²SCAN puts the magnetic metals Cr, Fe and Co too low in energy beside many of their compounds, so this crystal's energy above the hull may be too high."], "values": {"band_gap_eV": 3.67, "gap_type": "indirect", "least_direct_gap_eV": 3.72}, "structure": {"cell": {"a": 3.523}, "sites": [["Ca", "1a", 0, 0, 0], ["Co", "1b", 0.5, 0.5, 0.5], ["H", "3c", 0, 0.5, 0.5]], "relaxed_in": "r²SCAN", "starting_structure": "a calculated one from the Open Quantum Materials Database"}, "ground_state": {"method": "r²SCAN", "program": "dft", "energy_above_hull_meV_per_atom": 5, "band_gap_eV": 1.97, "magnetic_order": "antiferromagnetic"}, "run_times": {"this_property": ["HSE06 single point with band energies (10 atoms, 5×5×5 k-mesh, bands at 3 k-points, spin-polarised): 11 s on 16 vCPUs (AMD EPYC)."]}}